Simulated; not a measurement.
{"fragment": "CHCHCCHCH", "formula": "C5H4", "face": "θ-CuAl₂(001)", "about": "Part of a network of reactions for the thermal atomic layer deposition of CuAl2 on itself. The slab was cut from the crystal at rev-vdW-DF2's lattice (a = 6.044, c = 4.870 Å), and is 7.1 Å thick, with its lowest 55% of atoms held and Al outermost. In rev-vdW-DF2 it had the lowest surface energy of 29 endings of 9 low-index faces that aren't polar, each in its smallest cell, at chemical potentials midway between those of the film's equilibria with its two neighbouring solids. In rev-vdW-DF2's tests of this slab with Cl, CO and an adatom, a finer k-mesh than the energies' moved an energy of adsorption by up to 0.07 eV (5.8%), a wider cell (where the site was the same) by 0.02 eV (1.8%), and more held layers by 0.10 eV (8.0%), where the percentages are of those energies' mean size. The film is taken to be this form of the crystal, though it may grow in another, or be amorphous.", "method": "Plane-wave PAW DFT. rev-vdW-DF2 made the structures and vibrations, from starts that learned potentials proposed, and r²SCAN+rVV10, optB88-vdW and RPBE are single points on those structures. optB88-vdW is close kin to rev-vdW-DF2, so their agreement shows little, and RPBE has no dispersion, so it binds large fragments too weakly. A star marks what is adsorbed. Each fragment is alone in its cell on a clean face, where a film that grows is crowded and rough. Energies are electronic, with no zero-point energy unless they say so. The slab is Al64Cu24, with its lowest 48 atoms held, in a cell of 1.46 nm² by 25 Å, with a dipole correction. Its k-mesh is 3×3 for structures and 3×3 for energies, which are extrapolated from a Gaussian smearing of 0.2 eV. Each energy had a search for lower electronic states. rev-vdW-DF2's also tested for a magnet, and the other methods have spin only where it found one. Free molecules and solids were relaxed in rev-vdW-DF2 too, in cells and meshes of their own, and each method has one cutoff for them and the slab. Atoms count as bonded within 1.22 times the sum of their covalent radii plus 0.1 Å, and hollows of different stacking aren't told apart. Wavenumbers are with the slab held still, so by the reduced mass the stretch of a bond to one of its atoms is too low, by up to about half where that atom is much the lighter.", "search": "The learned potential PET-MAD relaxed 112 starts, which were made by docking it at random sites. It then tried 96 changes to the lowest. Another learned potential relaxed 144 more starts. DFT relaxed 3 of the proposed structures.", "known_errors": ["Against 9 binding energies of H, O and small molecules on Ru, Rh and Ir, derived from measurements, the mean absolute error was 0.33 eV (29% of the mean size) in rev-vdW-DF2, 0.49 (43%) in r²SCAN+rVV10, 0.33 (29%) in optB88-vdW and 0.29 (25%) in RPBE. In rev-vdW-DF2, all of them were too strong. RPBE's error is mostly that of NH₃ and two alkanes, which it binds too weakly or not at all. In rev-vdW-DF2, 7 differences between them of over 0.2 eV (0.61 on average) were 25% off, and 100% had the right sign. So rev-vdW-DF2 missed our pass mark (0.2 eV and 25%, with differences under 50% off and 85% right in sign). Trends between faces are barely tested. No measured case had a halogen, a precursor or a large ligand, or was on Mo or a compound.", "A random 75 early fragments were searched again, about three times as hard and from another seed. In rev-vdW-DF2 that found a state over 0.1 eV lower (3% of a mean formation energy) in 6 of them, by at most 0.8 eV. The larger ones among them had had about 50 to 65 starts on PET-MAD, where later ones have 112."], "first_starts_that_became_something_else_on_PET-MAD": {"cyclo[CCHCHCHCH]*": 6, "cyclo[C(CHCH)CHCH]*": 5}, "formation_energy_eV": {"reaction": "5 CH4(g) → CHCHCCHCH* + 8 H2(g)", "rev-vdW-DF2": 5.29, "r²SCAN+rVV10": 5.87, "optB88-vdW": 5.11, "RPBE": 6.61, "range": "1.50 eV, 26% of their mean size (0.76 eV without RPBE)", "signs": "agree"}, "in_rev-vdW-DF2": {"bonded": "C to 2 Al (×2); C to 1 Al", "bonds_to_the_slab_Å": {"C1–Al(s)": [2.04, 2.08], "C5–Al(s)": [1.96], "C8–Al(s)": [2.07, 2.17]}, "own_bonds_Å": {"C1–H2": 1.1, "C1–C3": 1.44, "C3–H4": 1.1, "C3–C5": 1.4, "C5–C6": 1.4, "C6–H7": 1.1, "C6–C8": 1.42, "C8–H9": 1.1}, "bader_charge_e": -2.95, "bader_charges_e": {"C1": -1.19, "H2": 0.0, "C3": -0.03, "H4": 0.02, "C5": -0.65, "C6": -0.03, "H7": 0.02, "C8": -1.1, "H9": 0.01}, "work_function_eV": {"clean": 4.06, "with_it": 3.9}, "largest_move_of_a_slab_atom_Å": 0.52, "poses_and_their_eV_above_it_on_the_structures_mesh": [["C to 2 Al (×2); C to 1 Al", 0.0], ["C to 1 Al (×2); C to 2 Al", 0.15], ["C to 2 Al (×3)", 0.49]], "structure_Å": "C1 0.00 0.00 1.52; H2 0.64 0.66 2.13; C3 -0.99 -0.70 2.30; H4 -1.05 -0.45 3.38; C5 -1.93 -1.58 1.77; C6 -3.09 -1.99 2.46; H7 -3.19 -1.75 3.53; C8 -4.19 -2.58 1.79; H9 -5.03 -2.86 2.44; Al(s) 1.12 -0.95 0.10; Al(s) -0.94 1.10 0.03; Al(s) -1.92 -1.96 -0.15; Al(s) -4.90 -1.13 0.35; Al(s) -4.11 -3.87 0.18"}, "run_times": ["a search for a fragment's poses with the learned potential PET-MAD (97 atoms): 780 s on 16 vCPUs (AMD EPYC).", "relaxations with a learned potential, and not DFT (97 atoms): 19 s on one shared H100.", "rev-vdW-DF2 relaxation of a slab, 4 runs (88 to 97 atoms): 45 to 173 s each on 16 vCPUs (AMD EPYC).", "rev-vdW-DF2 single point on a slab, with a search for lower electronic states, 3 runs (88 to 97 atoms): 29 to 280 s each on 16 vCPUs (AMD EPYC).", "r²SCAN+rVV10 single point on a slab, with a search for lower electronic states, 2 runs (88 to 97 atoms): 112 to 523 s each on 16 vCPUs (AMD EPYC, Intel Xeon).", "optB88-vdW single point on a slab, with a search for lower electronic states, 2 runs (88 to 97 atoms): 32 to 111 s each on 16 vCPUs (AMD EPYC).", "RPBE single point on a slab, with a search for lower electronic states, 2 runs (88 to 97 atoms): 34 to 108 s each on 16 vCPUs (AMD EPYC, Intel Xeon).", "rev-vdW-DF2 force constants of an adsorbate by finite differences in the DFT code, 2 runs (97 atoms): 859 to 2,360 s each on 16 vCPUs (Intel Xeon)."]}